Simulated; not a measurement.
{"formula": "LaPd3Al2", "space_group": "P6/mmm", "property": "Bader charges", "method": {"name": "r²SCAN, with Bader's analysis of the density", "program": "our DFT code", "known_error": "In our tests on over 100 crystals, our DFT code's and VASP's mean charges of an element differed by 0.01 e in the median, and by about 0.3 e at most, in perchlorates, where our DFT code's match a calculation with all the electrons."}, "notes": ["A Bader charge is not an oxidation state: in a salt it's usually smaller, and in an alloy it also counts how the atoms share the space.", "Our own script averages the atoms' charges, and gives any maximum of the density on a bond between two like atoms of a non-metal or metalloid to those atoms.", "Electrons between the atoms, as in an electride, count as an atom's unless the density has a maximum there."], "caution": "The crystal's structure or ground state is in some doubt; see the notes after the results.", "structure": {"cell": {"a": 5.665, "c": 3.949}, "sites": [["La", "1a", 0, 0, 0], ["Pd", "3g", 0.5, 0, 0.5], ["Al", "2c", "1/3", "2/3", 0]], "relaxed_in": "r²SCAN", "starting_structure": "a calculated one from the Alexandria database"}, "values": {"mean_charges_e": {"La": 1.56, "Pd": -1.55, "Al": 1.55}, "mean_basin_volumes_Å3": {"La": 22.1, "Pd": 23.6, "Al": 8.4}}, "ground_state": {"method": "r²SCAN", "program": "our DFT code", "energy_above_hull_meV_per_atom": 15, "magnetic_order": "none"}, "notes_on_the_results": {"notes": ["The remaining notes are on the crystal's structure and ground state.", "The crystal lies 15 meV per atom above another structure of this formula, one from OQMD in space group Pnma."]}, "run_times": {"this_property": ["Our DFT code, r²SCAN single point with Bader charges (6 atoms, 1,053 k-points): 16 s on 4 vCPUs (AMD EPYC)."]}}